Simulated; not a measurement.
{"formula": "NaPbMoF6", "space_group": "P-31c", "property": "magnetic ground state among collinear orders", "method": {"name": "r²SCAN+U (U = 2.7 eV on Mo)", "program": "dft", "known_error": "On oxides and halides with a U in our tests, it told rightly whether a magnet has a net moment or is an antiferromagnet in 158 of 184, missed measured ordered moments by 0.3 μB on average, and gave an order to 10 of 11 that really have none. Its competing phases and elements may have used any of our builds. Put on one zero, their energies agreed within 0.13 meV per atom in nine of ten, but about one magnetic run in fifty ended in another state."}, "notes": ["The moments are spins alone, and a site's is that within a sphere whose radius is about 0.4 of its atom's shortest bond. That holds only a third to three quarters of a 4d or 5d ion's spin.", "The values with spin–orbit coupling rest on a further run, with no atom moved and the spins started along c. All the others leave it out.", "The gap in r²SCAN+U may be too narrow, but a U on Mo or W can also open a gap in a crystal that is really a metal."], "caution": "Some of these results are doubtful; see the notes after them.", "values": {"magnetic_order": "ferromagnetic", "kind_of_order_is_decided_in_this_method": false, "net_moment_μB_per_formula_unit": 3.0, "magnetisation_T": 0.24, "site_moments_μB": {"Mo": 1.76}, "with_spin_orbit": {"sizes_of_spin_moments_μB": {"Mo": 1.76}, "net_spin_moment_μB_per_formula_unit": 3.0}, "without_it_on_the_same_k_points": {"sizes_of_spin_moments_μB": {"Mo": 1.76}, "net_spin_moment_μB_per_formula_unit": 3.0}, "list_of_orders": [{"order": "parallel spins", "energy_meV_per_magnetic_atom": 0}, {"order": "spins opposed in none of the Mo–Mo pairs at 5.72 Å and half at 6.07 Å", "energy_meV_per_magnetic_atom": 0.1}, {"order": "spins opposed in 2/3 of the Mo–Mo pairs at 5.72 Å and 2/3 at 6.07 Å", "energy_meV_per_magnetic_atom": 0.2}, {"order": "spins opposed in none of the Mo–Mo pairs at 5.72 Å and all at 6.07 Å", "energy_meV_per_magnetic_atom": 0.2}]}, "structure": {"cell": {"a": 5.721, "c": 10.18}, "sites": [["Na", "2c", "1/3", "2/3", 0.25], ["Pb", "2b", 0, 0, 0], ["Mo", "2d", "2/3", "1/3", 0.25], ["F", "12i", 0.027, 0.367, 0.639]], "relaxed_in": "r²SCAN+U (U = 2.7 eV on Mo)", "starting_structure": "a calculated one from the Alexandria database"}, "ground_state": {"method": "r²SCAN+U", "program": "dft", "energy_above_hull_meV_per_atom": 7}, "notes_on_the_results": {"notes": ["By their coarse meshes of k-points, the list's energies can be several meV off.", "The lowest orders that were compared lie within 1 meV per magnetic atom of each other, so in this method the crystal would order only below about 10 K, if at all, unless other pairs of spins couple more strongly.", "The magnetic order is undecided, since the lowest states are too close to rank with confidence. One of them has opposed spins and no net moment, and the values are for another.", "This is the lowest state found from seven collinear starts. The list's distances and energies, per Mo, are from rougher runs with fewer k-points, on the structure relaxed from parallel spins. The gap depends on the order: in r²SCAN+U and on the same k-points, another state, with opposed spins and no net moment, has a gap that is 0.22 eV wider. The list leaves out further states, from +0.2 up."]}}